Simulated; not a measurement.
{"subject": "Segregation of Mo to the coincidence interface of Rh(111) with Si-terminated 3C-SiC(111)", "series": ["Guests at the coincidence interface of Rh(111) with Si-terminated 3C-SiC(111), in which the guest changes", "Mo at the interfaces of Rh (fcc), in which the other material or the faces that meet changes"], "method": "Plane-wave PAW r²SCAN, at a cutoff of 450 eV, with no spin–orbit coupling, zero-point energy or entropy. The periodic cell has 156 sites and one guest for every 0.75 nm² of the interface, 9.3 Å from its images. Its size is fixed, and its second interface, whose atoms are held, is 15.2 Å away across the Rh. The learned potential PET-MAD proposed forms at the interface from 19 starts. r²SCAN relaxed 4 of those forms, mostly the likeliest to be lowest. The perfect crystal, in a cell of 108 sites, was searched likewise. The starts had the guest both on sites and in holes, and an atom that it replaces goes to the perfect crystal. A guest beside a vacancy wasn't tried, and a large one may lie lower there. Nor was it tried on the sites of the SiC or inside that, where it may lie lower. Relaxations ran to 0.015 eV/Å, looser than the program's default, on 6 k-points with a Gaussian smearing of 0.25 eV. Each energy is a single point on 33 k-points, at a smearing of 0.15 eV, with a search for lower electronic states, extrapolated to no smearing. In those the program solves a few k-points and interpolates to the rest, which isn't its default, and the search's trials take a coarser mesh. The other cells' meshes are about as dense. The other methods are such single points on r²SCAN's lowest structures, scaled to their own volume of Rh: PBEsol (390 eV, lengths × 0.9943) and RPBE (390 eV, lengths × 1.0142). Neighbours are an element's atoms up to 1.25 times as far as its nearest. A segregation energy is a form's energy less that of the guest's lowest form in the perfect crystal, so a negative one means that the interface binds it. Whether the guest would dissolve or precipitate isn't tested.", "known_errors": "In our tests on 6 cases at interfaces, twice the area moved the lowest segregation energy by 0.04 eV on average (8% of the mean size, and at most 0.11 eV), and the change in the work of separation by 0.07 eV on average (8% of the mean size, and at most 0.18 eV). Harder searches on other potentials found a form over 0.05 eV lower, in the bulk or at the interface, in none of 20 random cases, and on the faces in 4 of 20. None of those tests had a compound wire or SiO2. ", "lab_check": "Too few measurements could be compared to pass or fail our segregation energies at interfaces. Against the only one, a loosely measured enthalpy at Al's interface with Al₂O₃, r²SCAN bound the guest too weakly, by 57% of the measured size.", "clean_interface": {"method": "r²SCAN", "surface_cells_of_wire_and_partner": [4, 3], "angle_between_their_shortest_lattice_vectors_deg": 30.0, "wire_strain_percent": 0, "partner_principal_strains_percent": [0.7, 0.7], "wire_thickness_A": 15.2, "partner_thickness_A": 10.2, "wire_atoms_in_a_full_layer": 12, "wire_atoms_added_at_the_interface": 0, "wires_outer_layers": [{"atoms": 12, "spacing_from_the_partners_first_layer_A": 2.18}], "pairs_across_the_interface": {"Rh-C": {"shortest_A": 2.6, "within_2.62_A": {"pairs_per_nm2": 4.0, "mean_A": 2.6}}, "Rh-Si": {"shortest_A": 2.37, "within_3.04_A": {"pairs_per_nm2": 24.0, "mean_A": 2.56}}}, "work_of_separation_J_m2": 4.39, "work_of_parting_one_layer_within_the_wire_J_m2": 3.78, "found_by": "learned potentials' searches over translations and the number of the wire's atoms, with the lowest forms relaxed in r²SCAN. The orientation and termination were chosen, and the interface was kept sharp."}, "in_the_perfect_crystal": [{"form": "in place of Rh", "r²SCAN": {"site_without_the_guest": {"neighbours": "12 Rh at a mean 2.69 Å", "Voronoi_volume_A3": 13.7}, "guest_to_neighbours_A": {"Rh": [2.67, 2.67, 2.67, 2.67, 2.67, 2.67, 2.67, 2.67, 2.67, 2.67, 2.67, 2.67]}, "guest_Voronoi_volume_A3": 13.5, "largest_move_of_the_host_A": 0.03, "guest_Bader_charge_e": 1.08, "guest_Hirshfeld_moment_muB": 0.0}, "PBEsol": {"guest_Hirshfeld_moment_muB": 0.0}, "RPBE": {"guest_Hirshfeld_moment_muB": 0.0}}], "at_the_interface": [{"form": "in place of Rh, 3.3 Å from the plane", "such_places_per_nm2": 11.99, "r²SCAN": {"site_without_the_guest": {"neighbours": "12 Rh at a mean 2.69 Å", "Voronoi_volume_A3": 13.8}, "guest_to_neighbours_A": {"Rh": [2.63, 2.63, 2.65, 2.65, 2.68, 2.68, 2.68, 2.69, 2.69, 2.7, 2.71, 2.71]}, "guest_Voronoi_volume_A3": 13.5, "largest_move_of_the_host_A": 0.07, "guest_Bader_charge_e": 1.08, "guest_Hirshfeld_moment_muB": 0.0, "segregation_energy_eV": -0.07}, "PBEsol": {"guest_Hirshfeld_moment_muB": 0.0}, "RPBE": {"guest_Hirshfeld_moment_muB": 0.0}}, {"form": "in place of Rh, 3.3 Å from the plane (the tightest site)", "such_places_per_nm2": 4.0, "r²SCAN": {"site_without_the_guest": {"neighbours": "12 Rh at a mean 2.68 Å", "Voronoi_volume_A3": 13.6}, "guest_to_neighbours_A": {"Rh": [2.65, 2.65, 2.65, 2.66, 2.66, 2.66, 2.67, 2.67, 2.68, 2.7, 2.7, 2.7]}, "guest_Voronoi_volume_A3": 13.5, "largest_move_of_the_host_A": 0.04, "guest_Bader_charge_e": 1.08, "guest_Hirshfeld_moment_muB": 0.0, "segregation_energy_eV": -0.01}}, {"form": "in place of Rh, 1.0 Å from the plane", "such_places_per_nm2": 4.0, "r²SCAN": {"site_without_the_guest": {"neighbours": "1 C at a mean 2.60 Å, 9 Rh at a mean 2.72 Å and 3 Si at a mean 2.76 Å", "Voronoi_volume_A3": 14.1}, "guest_to_neighbours_A": {"Rh": [2.64, 2.64, 2.65, 2.65, 2.65, 2.65, 2.7, 2.7, 2.7], "C": [2.7], "Si": [2.89, 2.89, 2.9]}, "guest_Voronoi_volume_A3": 13.9, "largest_move_of_the_host_A": 0.07, "guest_Bader_charge_e": 1.03, "guest_Hirshfeld_moment_muB": 0.0, "segregation_energy_eV": 0.22}}, {"form": "in place of Rh, 1.1 Å from the plane (the roomiest site)", "such_places_per_nm2": 11.99, "r²SCAN": {"site_without_the_guest": {"neighbours": "1 Si at a mean 2.37 Å and 9 Rh at a mean 2.68 Å", "Voronoi_volume_A3": 14.1}, "guest_to_neighbours_A": {"Rh": [2.53, 2.55, 2.55, 2.63, 2.64, 2.65, 2.69, 2.69, 2.76], "Si": [2.63], "C": [3.4, 3.45, 3.91, 4.08]}, "guest_Voronoi_volume_A3": 14.0, "largest_move_of_the_host_A": 0.22, "guest_Bader_charge_e": 0.93, "guest_Hirshfeld_moment_muB": 0.0, "segregation_energy_eV": 1.13}}], "lowest_form": {"segregation_energy_eV": {"r²SCAN": -0.07, "PBEsol": -0.08, "RPBE": -0.08}, "agreement": "The methods agree on the sign. In r²SCAN, PBEsol and RPBE the interface binds the guest. They span 0.01 eV, or 12% of the largest."}, "cohesion": {"method": "The cell is parted between its two materials by 13 Å of vacuum, with a dipole correction, and relaxed. The change in the work of separation is the guest's energy on the faces less that in its lowest form at the interface (Rice and Wang's measure), so a positive one strengthens it and a negative one embrittles it. This is ideal brittle parting, with no plasticity, and it matters only as far as the guest gathers there. r²SCAN relaxed 2 of the potential's forms on the faces. The two materials stay joined at the cell's second interface.", "lab_check": "This sort missed its lab check, of the sign of a guest's effect on adhesion. With the guest in the lowest form that counted on either face, r²SCAN (in some cases r²SCAN+rVV10) had the right sign in 12 of 13 cases where it lowers a measured adhesion, and in 6 of 11 where it raises one (3 of 11 before we found values on oxides' faces unsound, and stopped counting them). With the guest kept on the wire's face those were 9 of 13 and 9 of 11. Most of the measurements are loose, and a bare face can be far more reactive than a real one.", "doubts": ["Some of these results are doubtful; see the notes after them."], "with_the_guest_on_the_face_of_the_wire": {"form": "in place of Rh, 2.1 Å beneath the outermost plane of the face of Rh", "r²SCAN": {"site_without_the_guest": {"neighbours": "12 Rh at a mean 2.68 Å", "Voronoi_volume_A3": 13.5}, "guest_to_neighbours_A": {"Rh": [2.59, 2.6, 2.6, 2.66, 2.66, 2.66, 2.66, 2.66, 2.66, 2.72, 2.73, 2.73]}, "guest_Voronoi_volume_A3": 13.3, "largest_move_of_the_host_A": 0.03, "guest_Bader_charge_e": 1.13, "guest_Hirshfeld_moment_muB": 0.03, "change_in_work_function_eV": -0.05, "segregation_energy_eV": -0.35}, "PBEsol": {"guest_Hirshfeld_moment_muB": 0.0}, "RPBE": {"guest_Hirshfeld_moment_muB": 0.0}, "change_in_work_of_separation_eV_per_guest": {"r²SCAN": -0.28, "PBEsol": -0.26, "RPBE": -0.25}, "at_this_coverage": {"r²SCAN": {"J_m2": -0.06, "percent_of_the_clean_work": -1.4}}, "agreement": "The methods agree on the sign. In r²SCAN, PBEsol and RPBE it lowers the work of separation of the interface. They span 0.03 eV, or 11% of the largest."}, "with_the_guest_on_the_face_of_the_other_material": {"form": "added, 1.6 Å beyond the outermost plane of the face of SiC", "r²SCAN": {"guest_to_neighbours_A": {"C": [2.24], "Si": [2.4, 2.41, 2.42]}, "largest_move_of_the_host_A": 0.05, "guest_Bader_charge_e": 0.22, "guest_Hirshfeld_moment_muB": 1.36, "change_in_work_function_eV": -1.72, "segregation_energy_eV": 2.29}, "PBEsol": {"guest_Hirshfeld_moment_muB": 1.0}, "RPBE": {"guest_Hirshfeld_moment_muB": 1.24}, "change_in_work_of_separation_eV_per_guest": {"r²SCAN": 2.36, "PBEsol": 2.38}, "at_this_coverage": {"r²SCAN": {"J_m2": 0.5, "percent_of_the_clean_work": 11.5}}}, "notes_on_the_results": {"doubts": ["In r²SCAN, PBEsol and RPBE, on the faces, the cell without the guest is magnetic, and the guest can change its moments.", "The clean Rh parts more easily within itself, so this isn't where the joint would break, and its own atoms may also gain by staying on the other face."]}}, "structure": {"about": "The lowest form at the interface, relaxed in r²SCAN, in Å, from the guest outwards. The interface is normal to z.", "cell": [[8.062, 4.654, 0.0], [-8.062, 4.654, 0.0], [0.0, 0.0, 25.422]], "atoms": "Mo 0.00 0.00 0.00; Rh 2.63 -0.02 -0.05; Rh -0.02 1.53 2.13; Rh 1.29 -2.31 -0.05; Rh 1.30 2.31 -0.08; Rh -1.41 -0.81 2.12; Rh 1.30 0.75 -2.22; Rh 1.29 -0.77 2.22; Rh -1.37 2.31 -0.04; Rh -1.37 -2.32 -0.08; Rh -2.70 -0.03 -0.04; Rh -0.04 -1.54 -2.23; Rh -1.37 0.76 -2.21; Rh 2.66 1.56 2.13; Rh -0.03 -3.09 2.13; Rh -2.71 1.56 2.13; Rh 2.65 -1.57 -2.24; Rh -0.04 3.09 -2.24; Rh -2.73 -1.57 -2.24; Si 0.40 0.80 4.35; Rh 3.97 -0.79 2.13; Rh 1.28 3.88 2.12; Rh 3.99 2.33 -0.04; Rh 4.00 0.76 -2.21; Rh 4.00 -2.34 -0.07; Rh 2.65 3.10 -2.24; Rh 1.31 -3.89 -2.22; Rh 1.31 -0.79 -4.43; Rh -0.03 1.54 -4.43; Rh -4.06 0.77 -2.24; Rh -1.37 -0.79 -4.43; Rh -4.07 -0.78 2.32; Si -2.21 -0.77 4.36; Si 0.40 -2.38 4.34; C 1.33 -0.79 4.90; C -1.37 0.77 5.05; Rh 5.36 -0.01 -0.04; Rh -5.38 -0.01 -0.03; Si -2.29 2.27 4.35; Rh 2.67 1.54 -4.45; Si 3.17 -0.79 4.35; Rh -0.03 -3.13 -4.45; Rh -2.73 1.54 -4.45; C 1.32 2.31 5.04; C -1.37 -2.33 5.04; Si 3.08 2.26 4.34; Si 0.48 3.87 4.34; Rh 5.34 1.52 2.12; Rh 5.34 -1.56 -2.24; Rh -5.40 1.53 2.12; Rh 4.00 -0.78 -4.43; Rh 1.31 3.86 -4.43; Rh 2.65 -3.11 -4.43; Rh -4.06 -0.79 -4.43; C -4.06 -0.79 4.89; C 4.01 0.76 5.04; C 1.32 -3.89 5.04; Rh -0.03 -0.01 -6.63; Si -4.98 0.82 4.34; C 4.01 -2.34 5.05; Si 1.32 -0.79 6.86; Si -1.37 0.76 6.91; Rh 6.68 -0.77 2.27; Rh 6.70 0.76 -2.24; Rh 5.34 1.54 -4.43; Rh 1.31 2.31 -6.61; Rh -1.37 -2.34 -6.61; Rh 2.66 -0.01 -6.64; Rh 1.31 -2.34 -6.64; Rh -1.37 2.31 -6.64; Rh -2.72 -0.01 -6.64; Si 5.77 0.81 4.34; Si 1.32 2.31 6.90; Si -1.37 -2.34 6.91; C -0.46 -0.79 7.51; C 2.21 0.75 7.51; C -0.48 2.33 7.51; Si -4.06 -0.79 6.86; Si 4.00 0.76 6.91; Rh 8.02 -0.02 -0.04; Si 1.32 -3.89 6.91; Rh 6.68 -0.79 -4.43; Rh 4.00 -2.34 -6.61; Rh 4.00 2.32 -6.64; C 2.21 -2.33 7.51; C -3.17 0.75 7.51; Si 4.01 -2.34 6.91; C 6.69 -0.79 4.89; C -0.48 -3.90 7.51; C -3.17 -2.33 7.51; Rh 5.34 -0.01 -6.64; Rh -5.41 -0.01 -6.63; Rh 1.31 0.78 -8.80; Rh -0.04 -1.57 -8.80; Rh -1.37 0.76 -8.86; C 4.91 -0.79 7.51; Rh -0.02 3.09 -8.80; Rh 2.67 -1.57 -8.80; Rh -2.71 -1.57 -8.80; Si -0.47 -0.79 9.40; C -5.84 -0.79 7.51; Si 6.69 -0.79 6.86; Si 2.21 0.76 9.40; Rh 2.65 3.08 -8.80; Si -0.48 2.32 9.40; Rh -4.07 0.78 -8.80; Rh 4.00 0.76 -8.87; Rh 1.31 -3.89 -8.87; Si 2.21 -2.33 9.40; Si -3.17 0.75 9.40; C 0.41 0.78 10.02; Si -0.48 -3.90 9.40; Si -3.17 -2.33 9.40; C -2.25 -0.79 10.02; C 0.41 -2.35 10.02; Rh 5.33 -1.57 -8.80; Rh 8.03 -0.01 -6.63; C 3.12 -0.79 10.02; C -2.27 2.30 10.01; Si 4.91 -0.79 9.40; C 3.10 2.30 10.01; C 0.43 3.87 10.01; Rh 1.32 -0.79 -10.95; Rh 6.68 0.78 -8.80; Si -5.84 -0.79 9.40; Rh -0.03 1.52 -11.02; Rh -1.38 -0.78 -11.02; C -4.96 0.77 10.02; Rh 2.67 1.54 -11.02; Rh -2.70 1.54 -11.02; Rh -0.01 -3.12 -11.02; C 5.79 0.78 10.01; Rh -4.06 -0.79 -10.95; Rh 3.99 -0.78 -11.02; Rh 1.31 3.88 -11.02; Si 0.42 0.76 11.92; Si 0.42 -2.34 11.92; Si -2.27 -0.79 11.92; Rh 5.34 1.52 -11.02; Si 3.10 -0.79 11.92; Si -2.27 2.32 11.92; Rh -5.41 1.52 -11.02; C 1.32 -0.79 12.41; Si 3.11 2.32 11.92; Si 0.42 3.86 11.92; C -1.37 0.76 12.54; C 1.32 2.31 12.56; C -1.37 -2.34 12.56; Rh 6.69 -0.79 -10.95; Si -4.95 0.76 11.92; C -4.06 -0.79 12.41; C 4.00 0.76 12.54; C 1.32 -3.89 12.54; Si 5.80 0.76 11.92; C 4.00 -2.34 12.56; C 6.69 -0.79 12.41"}, "run_times": ["relaxations with the learned potential PET-MAD, which propose the guest's sites, 3 runs (108 to 156 atoms): 95 to 248 s each on 16 vCPUs (AMD EPYC, Intel Xeon).", "r²SCAN relaxation, 10 runs (108 to 156 atoms): 100 to 482 s each on 8 vCPUs (AMD EPYC, AMD EPYC 9755, Intel Xeon).", "r²SCAN single point, with a search for lower electronic states, in the DFT code, 2 runs (108 to 156 atoms): 33 to 193 s each on one H200.", "r²SCAN single point, with a search for lower electronic states, in the DFT code, 6 runs (108 to 156 atoms): 361 to 2,042 s each on 16 vCPUs (AMD EPYC, AMD EPYC 9755, Intel Xeon).", "PBEsol stresses of the perfect crystal, for its lattice, in the DFT code (1 atoms): 6 s on 16 vCPUs (AMD EPYC).", "PBEsol single point, with a search for lower electronic states, in the DFT code, 2 runs (108 to 156 atoms): 136 to 908 s each on 16 vCPUs (AMD EPYC, Intel Xeon).", "PBEsol single point, with a search for lower electronic states, in the DFT code, 3 runs (108 to 156 atoms): 22 to 37 s each on one H200.", "RPBE stresses of the perfect crystal, for its lattice, in the DFT code (1 atoms): 5 s on 16 vCPUs (AMD EPYC).", "RPBE single point, with a search for lower electronic states, in the DFT code, 2 runs (108 to 156 atoms): 212 to 348 s each on 16 vCPUs (AMD EPYC, Intel Xeon).", "RPBE single point, with a search for lower electronic states, in the DFT code, 3 runs (108 to 156 atoms): 19 to 42 s each on one H200.", "r²SCAN relaxation (156 atoms): 37 s on one H200.", "r²SCAN relaxation, 3 runs (156 to 157 atoms): 1,207 to 1,928 s each on 16 vCPUs (AMD EPYC 9755, Intel Xeon).", "r²SCAN single point, with a search for lower electronic states, in the DFT code, 2 runs (156 to 157 atoms): 67 to 132 s each on one H100.", "PBEsol single point, with a search for lower electronic states, in the DFT code, 2 runs (156 to 157 atoms): 61 to 62 s each on one H100.", "RPBE single point, with a search for lower electronic states, in the DFT code, 2 runs (156 to 157 atoms): 47 to 90 s each on one H100."]}